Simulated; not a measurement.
{"formula": "Li2Np2VS6", "space_group": "C2/m", "property": "band gap", "method": {"name": "HSE06, without phonons or spin–orbit coupling", "program": "dft", "known_error": "We have no test on such magnets, and in our tests on four magnetic dioxides of actinides HSE06 missed the measured gap by 0.3 eV on average."}, "notes": ["The least direct gap is taken within one spin.", "HSE06 can open a false gap in a magnetic chalcogenide, pnictide or intermetallic compound of V, Cr, Fe, Co or Ni that is really a metal, or make a real gap far too wide: in one of our tests three times the measured one.", "Spin–orbit coupling, which is left out, splits a partly filled f shell, and may change this gap markedly.", "Coordinates of k are in the reciprocal axes of the conventional cell.", "The remaining notes are on the crystal's structure and ground state.", "A partly filled 5f shell has several states in r²SCAN, and a calculation can end in one that is up to 0.1 eV per atom above the lowest, with another gap and another ranking of the magnetic orders.", "The ground state's moments on neptunium are the spins alone, without the orbital moments that spin–orbit coupling brings. The real moments on neptunium, and their order, may be quite different, or they may vanish.", "r²SCAN puts the filled 5f levels of neptunium too high and the empty ones too low, so the real gap may be much wider than r²SCAN's.", "r²SCAN can choose the wrong magnetic order, or give one to a crystal that really has none."], "caution": "The crystal's structure or ground state is in some doubt; see the notes after the results.", "values": {"band_gap_eV": 1.36, "gap_type": "indirect, but nearly direct", "valence_top_at": "zone-boundary point k = (0, 0, 0.5)", "conduction_bottom_at": "Γ", "least_direct_gap_eV": 1.39, "least_direct_gap_at": "zone-boundary point k = (0, 0, 0.5)", "band_gap_with_spin_orbit_eV": null}, "structure": {"cell": {"a": 6.647, "b": 11.442, "c": 6.488, "beta": 108.26}, "sites": [["Li", "4g", 0, 0.1558, 0], ["Np", "4h", 0, 0.3354, 0.5], ["V", "2c", 0, 0, 0.5], ["S", "4i", 0.2322, 0, 0.2609], ["S", "8j", 0.2295, 0.1613, 0.738]], "relaxed_in": "r²SCAN", "starting_structure": "a calculated one from the Alexandria database"}, "ground_state": {"method": "r²SCAN", "program": "dft", "energy_above_hull_meV_per_atom": 55, "band_gap_eV": 0.36, "band_gap_with_spin_orbit_eV": 0.3, "magnetic_order": "ferromagnetic", "kind_of_order_is_decided_in_this_method": false}, "notes_on_the_results": {"notes": ["Both edges belong to the majority spin.", "HSE06 with spin–orbit coupling isn't set up here for magnets. The change that the coupling makes in r²SCAN would leave a gap of 1.30 eV, but what it does to this partly filled shell there needn't hold in HSE06.", "The remaining notes are on the crystal's structure and ground state.", "The magnetic order is undecided, since the lowest states are too close to rank with confidence."]}, "run_times": {"this_property": ["HSE06 single point with band energies, 2 runs (11 atoms, 30 k-points, bands at 5 k-points, spin-polarised): 2.1 to 16 min each on 16 vCPUs.", "PBEsol+U single point, 4 runs (11 atoms, 18 k-points, spin-polarised): 11 to 75 s each on 4 vCPUs (Intel Xeon), summing to 2.9 min.", "PBEsol+U search for the lowest filling of the orbitals (11 atoms, 18 k-points, spin-polarised, light settings): 30 s on 4 vCPUs (Intel Xeon).", "Together these used 5.1 vCPU-hours."]}}